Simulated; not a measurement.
{"series": "Sb in place of Te at the dislocations of ZnTe", "what_changes": "the dislocation", "about": "These values are gathered from the members' own records, and the series may have further members that aren't given here. A pair of members is compared in the methods that have both. The methods disagree on it if two put it in opposite orders, each by more than any stated margin, and it's otherwise too close to tell if one is within that margin. Signs are counted likewise. A percentage is null where the mean size is within the margin. Agreement between methods doesn't show that they're right.", "quantities": [{"quantity": "the binding energy at the best place found, with the Fermi level at mid-gap unless a note says otherwise, in eV (positive for attraction)", "methods_and_checks": ["Plane-wave PAW DFT, on periodic arrays of dislocations 1 to 4 nm apart. r²SCAN relaxed the structures, and the other methods are single points. This kind of calculation missed its small check against measurements. In Si, r²SCAN binds neutral O 44% and neutral B 90% more strongly than measured, and neutral Au 53% more weakly, though measurements average over sites. A weaker check of sites, mostly against images of nitride alloys, passed with 9 of 10: in eight cases in GaN, AlN and diamond (four from one experiment) r²SCAN puts the solute on the observed side of the core, as its size alone would, and in GaN it picks the dislocation that gathers more Al, but not the one that gathers more Mg. Binding energies in other hosts, and the charge levels, are unchecked."], "members": [{"member": "30° Shockley partial (Te core)", "note": "Its charge is +1 at the core and −1 in the perfect crystal. Its record lists doubts.", "r²SCAN": 0.32, "dielectric-dependent r²SCAN hybrid": 0.37}, {"member": "30° Shockley partial (Zn core)", "note": "Its charge is −1 at the core and −1 in the perfect crystal. Its record lists doubts."}, {"member": "perfect screw dislocation (glide set)", "note": "Its charge is −1 at the core and −1 in the perfect crystal.", "r²SCAN": 0.2, "HSE06": 0.22, "dielectric-dependent r²SCAN hybrid": 0.21}]}]}